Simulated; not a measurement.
{"subject": "MgZnO₂ with Ga on 12.5% of the Mg sites (2.6×10²¹ cm⁻³)", "series": ["Dopants on 12.5% of the Mg sites of MgZnO₂ (2.6×10²¹ cm⁻³)", "Ga on Mg in MgZnO₂"], "host": {"name": "MgZnO₂", "space_group": "Pmc2_1", "conventional_vectors_ang": {"a": [-3.265, 0.0, 0.0], "b": [0.0, 5.614, 0.0], "c": [0.0, 0.0, -5.153]}, "about": "Its lattice was relaxed beforehand in our DFT code, with r²SCAN. It's an ordered model of an alloy whose real crystals are usually disordered.", "conduction_edge_at": "Γ", "valence_edge_at": "Γ"}, "cell": {"about": "One neutral dopant in a periodic cell with the undoped lattice, so the dopants form an ordered array, all of them substitutional, with no pairs, clusters or compensating defects. It doesn't show whether so much can be dissolved, or how much of it would be active in a real sample. In particular, one neutral dopant can't form a negative DX centre by taking another's electron.", "formula": "Mg7Zn8O16Ga", "nearest_dopants_apart_ang": 7.6, "vectors_ang": [[0.0, -5.614, 5.153], [0.0, 5.614, 5.153], [-6.529, 0.0, -5.153]]}, "structure": {"method": "r²SCAN in VASP 6.6.1 (our patched build), on a k-mesh of 4×4×4, shifted off Γ, with our own optimiser. PBEsol first relaxed 6 starts with no symmetry in a cell of 64 atoms: the dopant on its site, with its neighbours moved out or in, with a bond broken in either of two ways, and shaken. r²SCAN then relaxed the lowest few there, each with the symmetry that it nearly had, and the best once more with no symmetry and a bond stretched. The lowest, and up to three others that might be lower at this concentration, were then relaxed in this cell. A form with less symmetry is taken only if it's lower by about 0.03 eV. In r²SCAN, a dopant whose valence differs from the replaced atom's began with a moment, and unless one is given lost it, or was lower without it. A hybrid's own relaxation, which wasn't run, might trap a carrier that this leaves free.", "site": "Mg site, beside 4 O", "point_group": "m", "keeps_the_site's_symmetry": true, "dopant's_move_ang": 0.02, "bonds_ang": ["O 1.883", "O 1.883", "O 1.890", "O 1.891"], "the_replaced_atom's_bonds_ang": ["O 1.957", "O 1.957", "O 1.967", "O 1.973"], "atoms_near_the_dopant_ang": ["Ga 0.000 0.000 0.000", "O 1.566 0.874 0.575", "O -1.566 0.874 0.575", "O 0.000 -1.793 0.600", "O 0.000 -0.034 -1.891", "Mg 0.000 -1.917 -2.560", "Zn 1.659 0.937 -2.570", "Zn -1.659 0.937 -2.570", "O 0.000 -0.035 3.205", "Mg 0.000 -1.895 2.600", "Zn 1.624 0.916 2.623", "Zn -1.624 0.917 2.623", "Zn 1.617 2.823 0.004", "Zn -1.617 2.823 0.004", "Mg -3.265 -0.005 0.008", "Mg 3.265 -0.005 0.008", "Zn 1.660 -2.820 0.000", "Zn -1.660 -2.820 0.000", "O 1.628 2.810 -1.981", "O -1.628 2.810 -1.981", "O 1.633 -2.810 -1.984", "O -1.632 -2.810 -1.984"]}, "lattice_strain": {"method": "r²SCAN in VASP 6.6.1 (our patched build): the doped cell's stress, less the undoped cell's and corrected for the plane waves' cutoff and the forces left on its atoms, over the host's stiffness. This is the strain that would free the cell, to first order, averaged over the dopant's orientations. It includes the free carriers' own effect. The bands below are at the undoped lattice, and the gap's further change is the undoped host's under this strain, in r²SCAN.", "known_error": "Against measured lattices, for 17 dopants in Si, Ge, diamond, GaAs, GaSb and two oxides, the median error in the strain over the dopants' density was 0.25 Å³, or 9%, with every sign right, which passed our check. In those oxides, Nb's in SrTiO₃ was 1% too large, and Sn's in In₂O₃ 37% too small. It has no layered host.", "mean_linear_strain_percent": 0.334, "by_axis_percent": {"along a": 0.067, "along b": 0.176, "along c": 0.759}, "linear_strain_over_the_dopants'_density_ang3": 1.26, "gap's_further_change_eV": -0.041}, "bands": {"method": "Each method is a self-consistent run in VASP 6.6.1 (our patched build) on the structure above, with a Gaussian smearing of 0.08 eV and no spin–orbit coupling. Our own script unfolds its orbitals by projecting them on the host's Bloch states. A doped cell's band edge is where most of the weight of the host's edge state has gone, so the dopant's own states may lie in the gap beyond it. Where the dopant splits degenerate states, an edge or valley is the mean of those that fold onto one k-point of the cell. Changes are from the same cell with no dopant, and an edge's own shift is against the mean potential at the cores of the host's atoms beyond the dopant's neighbours. A share on an atom is that of the weight within all the atoms' spheres. Carriers count as free where over half of their orbital (or 35%, if that gives a whole number of them) lies on the host's few states nearest the edge, or nearly all on its nearest dozen, and the edge itself holds some. Two filled orbitals that share one such state evenly count as one. The plane waves reach 430 eV, with the PAW files Ga_d_GW, Mg_GW, O_GW and Zn_GW. The undoped host's Fermi surface for that many carriers comes from fine k-meshes of its primitive cell, in the same method, at 0 K, and gives the rigid bands' values. The unfolded band's shift and slope at one pair of k-points then give the values with the dopant, and those with the same carriers in a uniform background in its place. Those points lie away from the array's Bragg planes, on HSE06's surface for the nearest of 0.5, 1, 2 or 3 carriers in the cell. An ordered array also slows an orbital just by mixing in the host's states that it folds nearby, as a random alloy wouldn't. So the slope is divided by that which the same mixture of up to 14 of the nearest would have in the rigid bands. The Fermi level and the edges keep the array's repulsion between those states, except among nearly level ones, whose mean is taken. The optical mass is ne²/ε₀ωp², with ωp unscreened, so a measured plasma edge lies lower by about √ε∞. It has no enhancement by phonons. None of these functionals has the carriers' dynamical screening, which narrows a real doped crystal's gap, and only the hybrid has part of their exchange. The absorption edge is the lowest vertical transition that the carriers don't block, whether or not it's allowed, with no excitons or band tails. The band that holds no carriers is taken to shift as its edge does. The array folds host states near the conduction edge onto each other, and the dopant's self-consistent potential mixes them. The scattering potential is the root-mean-square matrix element between those that first become nearly level, about 1.88 eV from the edge and 0.96 Å⁻¹ apart, times the cell's volume. Where a second band is nearly level at the same wavevector, the mean includes the element with it too, which may be zero by symmetry. In the Born approximation the rate of scattering between them goes as its square. It isn't a mobility, and says nothing of scattering between other states. It's left out where the dopant mixes them strongly with further levels.", "known_error": "The masses missed our check against measured plasma energies: for 10 pairs of host and dopant, HSE06's median error was 32%, and the meta-GGAs' 19 to 34%. In HSE06, Mo in In₂O₃ got no mass, and counts as a miss. P in Ge was within 1%, Sn in In₂O₃ about 10% too light, C in GaAs 45% too heavy, and Nb in SrTiO₃ 65% too light. Two labs' masses for Al in ZnO themselves differ by a factor of 1.8. The rise of the absorption edge, or of the Fermi level over the valence edge, missed our check: for 10 donors in oxides and GaN, HSE06's was always above the measured one, by a median of 0.24 eV, or 82%, and the meta-GGAs' by 0.23 to 0.29 eV. It had the right order in 39 of the 41 pairs of one lab's samples that differ by over 0.05 eV. The gap's narrowing by carriers missed our check: for Si in β-Ga₂O₃ and Zn in GaAs, HSE06 gave only about 12% of that inferred from measurements, and the meta-GGAs about 5%. In our tests on F in ZnO and Al in Si, a cutoff of 620 eV with finer grids moved the meta-GGAs' change of gap, Fermi level and mass by at most 1%. For Al in 54 atoms of Si, a finer k-mesh moved HSE06's by 3%, 1% and under 1%. The array's shape matters. For 147 dopants in two shapes of cell, scaled to one concentration, r²SCAN's change of gap differed by a median of 0.012 eV (28% of it), and for one in ten by over 0.04 eV, or more than its own size. Between two shapes of cell, for 120 donors and acceptors in r²SCAN, the dopant's effect on the Fermi level differed by a median of 0.006 eV (2% of its depth), and for one in ten by over 0.04 eV (9%). Its effect on the mass differed by under 4% of the mass for nine in ten.", "HSE06, a screened hybrid": {"k_mesh": "3×3×3, through Γ", "spin": "It was run without spin.", "outcome": "Each dopant gives 1 free electron to the host's conduction band, or 2.6×10²¹ cm⁻³.", "undoped_gap_eV": 3.845, "gap_change_eV": -0.453, "conduction_edge": {"shift_eV": -0.548, "weight_kept_percent": 96, "on_the_dopant_percent": 6.3}, "valence_edge": {"shift_eV": -0.095, "weight_kept_percent": 97, "on_the_dopant_percent": 0.5}, "free_electrons": {"with_the_dopant": {"fermi_level_above_the_conduction_edge_eV": 1.674, "fermi_level_above_the_valence_edge_eV": 5.067, "absorption_edge's_rise_eV": 1.242, "optical_mass_in_electron_masses": 0.552, "unscreened_plasma_energy_eV": 2.57}, "undoped_in_a_uniform_background": {"gap_change_eV": -0.304, "fermi_level_above_the_conduction_edge_eV": 1.692, "absorption_edge's_rise_eV": 1.409, "optical_mass_in_electron_masses": 0.547, "unscreened_plasma_energy_eV": 2.58}, "undoped_with_rigid_bands": {"fermi_level_above_the_conduction_edge_eV": 1.589, "absorption_edge's_rise_eV": 1.609, "optical_mass_in_electron_masses": 0.575, "optical_mass_by_axis": {"along a": 0.566, "along b": 0.584, "along c": 0.574}, "unscreened_plasma_energy_eV": 2.52, "states_at_the_fermi_level_per_eV_cm3": 3.3e+21}}, "band_at_the_fermi_surface": {"slope_over_the_undoped_band's": 1.04, "with_only_the_seven_nearest_put_down_to_the_array": 1.04, "with_the_array's_own_slowing": 1.01, "weight_kept_percent": 93, "on_the_dopant_percent": 7.0, "mostly_in_its_shell": "s", "on_the_replaced_atom_when_undoped_percent": 1.1}, "scattering_potential_for_electrons_eV_ang3": 59.0}, "r²SCAN, a meta-GGA": {"k_mesh": "6×6×6, shifted off Γ", "spin": "It was run without spin.", "outcome": "Each dopant gives 1 free electron to the host's conduction band, or 2.6×10²¹ cm⁻³.", "undoped_gap_eV": 2.657, "gap_change_eV": -0.226, "conduction_edge": {"shift_eV": -0.313, "weight_kept_percent": 96, "on_the_dopant_percent": 6.4}, "valence_edge": {"shift_eV": -0.087, "weight_kept_percent": 97, "on_the_dopant_percent": 0.5}, "free_electrons": {"with_the_dopant": {"fermi_level_above_the_conduction_edge_eV": 1.559, "fermi_level_above_the_valence_edge_eV": 3.99, "absorption_edge's_rise_eV": 1.35, "optical_mass_in_electron_masses": 0.606, "unscreened_plasma_energy_eV": 2.45}, "undoped_in_a_uniform_background": {"gap_change_eV": -0.062, "fermi_level_above_the_conduction_edge_eV": 1.576, "absorption_edge's_rise_eV": 1.53, "optical_mass_in_electron_masses": 0.599, "unscreened_plasma_energy_eV": 2.47}, "undoped_with_rigid_bands": {"fermi_level_above_the_conduction_edge_eV": 1.563, "absorption_edge's_rise_eV": 1.579, "optical_mass_in_electron_masses": 0.601, "optical_mass_by_axis": {"along a": 0.591, "along b": 0.612, "along c": 0.599}, "unscreened_plasma_energy_eV": 2.47, "states_at_the_fermi_level_per_eV_cm3": 3.4e+21}, "rigid_bands'_change_with_spin_orbit_coupling": {"fermi_level's_depth_eV": -0.001, "optical_mass_percent": 0}}, "band_at_the_fermi_surface": {"slope_over_the_undoped_band's": 0.99, "with_only_the_seven_nearest_put_down_to_the_array": 0.99, "with_the_array's_own_slowing": 0.96, "weight_kept_percent": 92, "on_the_dopant_percent": 7.1, "mostly_in_its_shell": "s", "on_the_replaced_atom_when_undoped_percent": 1.0}, "scattering_potential_for_electrons_eV_ang3": 55.0}, "TASK, a meta-GGA made for band gaps": {"k_mesh": "6×6×6, shifted off Γ", "spin": "It was run without spin.", "outcome": "Each dopant gives 1 free electron to the host's conduction band, or 2.6×10²¹ cm⁻³.", "undoped_gap_eV": 3.776, "gap_change_eV": -0.379, "conduction_edge": {"shift_eV": -0.464, "weight_kept_percent": 95, "on_the_dopant_percent": 7.6}, "valence_edge": {"shift_eV": -0.084, "weight_kept_percent": 97, "on_the_dopant_percent": 0.4}, "free_electrons": {"with_the_dopant": {"fermi_level_above_the_conduction_edge_eV": 1.479, "fermi_level_above_the_valence_edge_eV": 4.875, "absorption_edge's_rise_eV": 1.113, "optical_mass_in_electron_masses": 0.602, "unscreened_plasma_energy_eV": 2.46}, "undoped_in_a_uniform_background": {"gap_change_eV": -0.184, "fermi_level_above_the_conduction_edge_eV": 1.511, "absorption_edge's_rise_eV": 1.34, "optical_mass_in_electron_masses": 0.593, "unscreened_plasma_energy_eV": 2.48}, "undoped_with_rigid_bands": {"fermi_level_above_the_conduction_edge_eV": 1.484, "absorption_edge's_rise_eV": 1.498, "optical_mass_in_electron_masses": 0.599, "optical_mass_by_axis": {"along a": 0.585, "along b": 0.621, "along c": 0.593}, "unscreened_plasma_energy_eV": 2.47, "states_at_the_fermi_level_per_eV_cm3": 3.4e+21}}, "band_at_the_fermi_surface": {"slope_over_the_undoped_band's": 1.0, "with_only_the_seven_nearest_put_down_to_the_array": 0.99, "with_the_array's_own_slowing": 0.94, "weight_kept_percent": 90, "on_the_dopant_percent": 9.2, "mostly_in_its_shell": "s", "on_the_replaced_atom_when_undoped_percent": 0.8}, "scattering_potential_for_electrons_eV_ang3": 73.0}, "LAK, a meta-GGA made for gaps and bonding": {"k_mesh": "6×6×6, shifted off Γ", "spin": "It was run without spin.", "outcome": "Each dopant gives 1 free electron to the host's conduction band, or 2.6×10²¹ cm⁻³.", "undoped_gap_eV": 2.852, "gap_change_eV": -0.199, "conduction_edge": {"shift_eV": -0.289, "weight_kept_percent": 96, "on_the_dopant_percent": 6.8}, "valence_edge": {"shift_eV": -0.089, "weight_kept_percent": 97, "on_the_dopant_percent": 0.4}, "free_electrons": {"with_the_dopant": {"fermi_level_above_the_conduction_edge_eV": 1.546, "fermi_level_above_the_valence_edge_eV": 4.199, "absorption_edge's_rise_eV": 1.359, "optical_mass_in_electron_masses": 0.601, "unscreened_plasma_energy_eV": 2.46}, "undoped_in_a_uniform_background": {"gap_change_eV": -0.029, "fermi_level_above_the_conduction_edge_eV": 1.561, "absorption_edge's_rise_eV": 1.545, "optical_mass_in_electron_masses": 0.595, "unscreened_plasma_energy_eV": 2.48}, "undoped_with_rigid_bands": {"fermi_level_above_the_conduction_edge_eV": 1.553, "absorption_edge's_rise_eV": 1.566, "optical_mass_in_electron_masses": 0.596, "optical_mass_by_axis": {"along a": 0.587, "along b": 0.606, "along c": 0.595}, "unscreened_plasma_energy_eV": 2.47, "states_at_the_fermi_level_per_eV_cm3": 3.4e+21}}, "band_at_the_fermi_surface": {"slope_over_the_undoped_band's": 0.99, "with_only_the_seven_nearest_put_down_to_the_array": 0.99, "with_the_array's_own_slowing": 0.96, "weight_kept_percent": 93, "on_the_dopant_percent": 7.4, "mostly_in_its_shell": "s", "on_the_replaced_atom_when_undoped_percent": 1.1}, "scattering_potential_for_electrons_eV_ang3": 54.0}, "agreement": "The methods agree on the number of free carriers. At the undoped lattice the gap narrows in HSE06, r²SCAN, TASK and LAK. Against the rigid bands', the optical mass changes by no more than 8% in HSE06, r²SCAN, TASK and LAK."}, "run_times": ["PBEsol relaxation of a doped cell in VASP, 6 runs (64 atoms): 203 to 706 s each on 8 vCPUs (AMD EPYC, Intel Xeon).", "r²SCAN relaxation of a doped cell in VASP, 2 runs (64 atoms): 1,967 to 2,676 s each on 32 vCPUs (Intel Xeon).", "r²SCAN relaxation of a doped cell in VASP (32 atoms): 1,123 s on 16 vCPUs (AMD EPYC).", "r²SCAN bands of the doped cell in VASP (32 atoms): 521 s on 32 vCPUs (Intel Xeon).", "r²SCAN stress of the doped cell in VASP (32 atoms): 765 s on 32 vCPUs (AMD EPYC).", "r²SCAN stress of the undoped cell in VASP (32 atoms): 444 s on 32 vCPUs (AMD EPYC).", "r²SCAN bands of the undoped cell in VASP (32 atoms): 404 s on 32 vCPUs (AMD EPYC).", "r²SCAN bands of the undoped cell with carriers in a uniform background in VASP (32 atoms): 374 s on 32 vCPUs (Intel Xeon).", "TASK bands of the doped cell in VASP (32 atoms): 481 s on 32 vCPUs (AMD EPYC).", "TASK bands of the undoped cell in VASP (32 atoms): 360 s on 32 vCPUs (AMD EPYC).", "TASK bands of the undoped cell with carriers in a uniform background in VASP (32 atoms): 343 s on 32 vCPUs (AMD EPYC).", "LAK bands of the doped cell in VASP (32 atoms): 428 s on 32 vCPUs (Intel Xeon).", "LAK bands of the undoped cell in VASP (32 atoms): 574 s on 32 vCPUs (Intel Xeon).", "LAK bands of the undoped cell with carriers in a uniform background in VASP (32 atoms): 384 s on 32 vCPUs (AMD EPYC).", "HSE06 bands of the doped cell in VASP (32 atoms): 4,261 s on 32 vCPUs (Intel Xeon).", "HSE06 bands of the undoped cell in VASP (32 atoms): 1,768 s on 32 vCPUs (Intel Xeon).", "HSE06 bands of the undoped cell with carriers in a uniform background in VASP (32 atoms): 2,366 s on 32 vCPUs (AMD EPYC)."]}